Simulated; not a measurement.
{"formula": "Ni2Si(P2O7)2", "space_group": "C2/c", "property": "band gap", "method": {"name": "HSE06, without phonons or spin–orbit coupling", "program": "dft", "known_error": "In our tests on 44 magnetic insulators of 3d metals, HSE06 missed the measured gap, mostly an edge of absorption, by 0.7 eV on average, and was usually too wide."}, "notes": ["Excitations within a partly filled d shell can absorb light far below this gap.", "Coordinates of k are in the reciprocal axes of the conventional cell.", "The remaining notes are on the crystal's structure and ground state.", "r²SCAN+U can choose the wrong magnetic order, or give one to a crystal that really has none."], "structure": {"cell": {"a": 16.93, "b": 4.91, "c": 12.22, "beta": 103.63}, "sites": [["Ni", "8f", 0.2476, 0.1498, 0.129], ["Si", "4e", 0, 0.8385, 0.25], ["P", "8f", 0.1267, 0.3683, 0.6365], ["P", "8f", 0.1365, 0.1663, 0.4158], ["O", "8f", 0.0456, 0.353, 0.6776], ["O", "8f", 0.0642, 0.0299, 0.3318], ["O", "8f", 0.0955, 0.2172, 0.5186], ["O", "8f", 0.1442, 0.3404, 0.1201], ["O", "8f", 0.1544, 0.4305, 0.3678], ["O", "8f", 0.1946, 0.1968, 0.7073], ["O", "8f", 0.2056, 0.0318, 0.9553]], "relaxed_in": "r²SCAN+U (U = 2.4 eV on Ni)", "starting_structure": "a measured one from the Crystallography Open Database"}, "values": {"band_gap_eV": 5.75, "gap_type": "direct", "valence_top_at": "zone-boundary point k = (0.5, 0.5, −0.5)", "conduction_bottom_at": "zone-boundary point k = (0.5, 0.5, −0.5)", "least_direct_gap_eV": 5.75, "sizes_of_the_largest_moments_within_atomic_spheres_μB": {"Ni": 1.74}}, "ground_state": {"method": "r²SCAN+U", "program": "dft", "energy_above_hull_meV_per_atom": 0, "band_gap_eV": 4.46, "magnetic_order": "antiferromagnetic"}, "run_times": {"this_property": ["HSE06 single point with band energies (42 atoms, 15 k-points, bands at 1 k-point, spin-polarised): 95 s on 16 vCPUs (AMD EPYC)."]}}